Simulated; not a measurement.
{"formula": "Tl2GeSe3", "space_group": "P-1", "property": "large polarons", "method": {"name": "r²SCAN+rVV10, by Fröhlich's model and Feynman's solution of it, from the band masses, the Born charges and the vibrations at Γ, with the response to a field in r²SCAN", "program": "dft", "known_error": "In our tests on six simple semiconductors and halides, the electrons' coupling lay within 20% of the value that follows from measurements in five (listed by Devreese, arXiv:cond-mat/0004497) and was half of it in CuCl (whose measured phonon we took from memory), and holes, edges of d or f bands and compounds of Pb, Bi or Po weren't tested."}, "notes": ["Spin–orbit coupling is left out. Where an edge is made of the levels of Tl or Se, other than s levels, it can change that carrier's mass severalfold, and the other values change with the mass.", "Masses are in electron masses, at the polar phonons' energy from each band edge, and α is the Fröhlich coupling. The model leaves out short-range forces, which can trap a carrier whatever its α.", "Here k is in the reciprocal vectors of the cell that is given.", "The remaining notes are on the crystal's structure and ground state.", "The gap in r²SCAN+rVV10 is typically 20 to 30% too narrow, by our tests."], "caution": "Some of these results are doubtful; see the notes after them.", "values": {"electron_frohlich_coupling": null, "electron_polaron_binding_meV": null, "electron_polaron_mass_m_e": null, "hole_frohlich_coupling": null, "hole_polaron_binding_meV": null, "hole_polaron_mass_m_e": null, "mean_longitudinal_polar_phonon_meV": null}, "structure": {"cell": {"a": 6.893, "b": 6.885, "c": 8.728, "alpha": 91.09, "beta": 110.97, "gamma": 113.61}, "sites": [["Tl", "2i", 0.1126, 0.4422, 0.3322], ["Tl", "2i", 0.2503, 0.1778, 0.8938], ["Ge", "2i", 0.4318, 0.0483, 0.3126], ["Se", "2i", 0.2245, 0.9656, 0.4932], ["Se", "2i", 0.2357, 0.7755, 0.0794], ["Se", "2i", 0.4842, 0.6025, 0.7353]], "relaxed_in": "r²SCAN+rVV10", "starting_structure": "a calculated one from the Materials Project"}, "ground_state": {"method": "r²SCAN+rVV10", "program": "dft", "energy_above_hull_meV_per_atom": 0, "magnetic_order": "none"}, "notes_on_the_results": {"notes": ["A polar vibration is so soft that the coupling depends on small errors in the forces. The lowest polar one lies at 26 cm⁻¹, and its kinetic energy is 89% Tl and 10% Se. Adding (2.5 meV)² to the square of each vibration's energy changes the coupling by more than our limit of 8%.", "ε∞ is 8.50 and ε₀ is 22.7, and 1/ε∞ − 1/ε₀, as a mean over directions, is 0.0729. The longitudinal polar modes that screen most lie between 6 and 34 meV. One mean stands for them only roughly. Of all this, only ε∞ counts as a value.", "Electrons, at a point near k = (0, 0.2, −0.53): the conductivity mass is 0.40, and α uses ⟨√m⟩² = 0.43. Summed over the polar modes, α is 1.68, and with a mean phonon of 12 meV the length √(ħ/2mω) is 27.4 Å. The polaron is bound by 20.5 meV, and its mass is 0.56. None of these numbers for the electrons counts as a value, since they rest on that soft vibration, and since in r²SCAN+rVV10 another valley at a point near k = (0.01, 0.32, −0.27), or a flat stretch of the band, lies within 0.05 eV of their edge, and the model leaves that out.", "Holes, at a point near k = (0.57, −0.3, 0.03): the conductivity mass is 0.60, and α uses ⟨√m⟩² = 0.71. Summed over the polar modes, α is 2.11, and with a mean phonon of 12 meV the length √(ħ/2mω) is 20.9 Å. The polaron is bound by 26.4 meV, and its mass is 1.0. With the band's anisotropy, the coupling is taken to add to the polaron's mass as α = 2.65 would in a round band. By direction and band, the masses run from about 0.36 to 3.5 or more, so one mass stands for them only roughly. None of these numbers for the holes counts as a value, since they rest on that soft vibration.", "With so narrow a calculated gap, ε∞ and a light band's mass can be far off, and the polarons' values with them."]}, "run_times": {"this_property": ["r²SCAN+rVV10 finite-difference Γ-point phonons with their ground state (12 atoms, 80 k-points): 3.3 min on 16 vCPUs (AMD EPYC).", "r²SCAN DFPT permittivity and Born charges with their ground state (12 atoms, 80 k-points, 180-point k-mesh for the density and further k-points of its own for the field's response): 4.5 min on 16 vCPUs (Intel Xeon).", "r²SCAN+rVV10 single point with band energies, 4 runs (12 atoms, 36 k-points): from 7 s (bands at 37 k-points) to 43 s (bands at 393 k-points) on 16 vCPUs, summing to 92 s.", "r²SCAN+rVV10 single point with band energies, 3 runs (12 atoms, 36 k-points): from 23 s to 26 s (both of those: bands at 1 k-point) on 4 vCPUs (Intel Xeon), summing to 73 s.", "Together these used 2.6 vCPU-hours."]}}